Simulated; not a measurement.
{"series": "The cleavage of B2 NiGa", "what_changes": "the plane", "about": "These values are gathered from the members' own records, and the series may have further members that aren't given here. A pair of members is compared in the methods that have both. The methods disagree on it if two put it in opposite orders, each by more than any stated margin, and it's otherwise too close to tell if one is within that margin. Signs are counted likewise. A percentage is null where the mean size is within the margin. Agreement between methods doesn't show that they're right.", "quantities": [{"quantity": "the lowest relaxed work of separation, in J/m²", "methods_and_checks": ["The work of separation is the energy to part the crystal at a cut, per unit area, and so is the sum of the two new faces' energies. The rigid one moves the two sides apart with no atom relaxed, and the traction is its slope with the opening. r²SCAN relaxed a member in VASP 6.6.1 (a patched build), and any other functional is a single point on its structures, strained to its own lattice but for HSE06 and r²SCAN+rVV10. The main method missed its check against published measurements, most of them taken from abstracts or at second hand: Griffith's toughness was off by 64% (1.3 MPa√m) at the median of 12 measured planes of metallic crystals, and too low in 9, as plastic flow adds to the real one, and the order was right in 60% of the pairs whose measurements differ by over 30%. The plane of lowest toughness was one that is seen to cleave most readily in 36 of 47 crystals."], "members": [{"member": "(1 0 0)", "note": "From either of two starts, a single point for PBEsol's value kept under half the moments of the state that it repeats, so it may be another magnetic state's. From either of two starts, a single point for RPBE's value kept under half the moments of the state that it repeats, so it may be another magnetic state's. r²SCAN gave the host's atoms at the faces moments of up to 0.42 μB, though the crystal isn't a magnet. It tends to overstate metals' magnetism.", "r2SCAN": 3.56, "PBEsol": 3.78, "RPBE": 2.65, "r2SCAN+rVV10": 4.19}, {"member": "(1 1 0)", "r2SCAN": 2.42, "PBEsol": 2.57, "RPBE": 1.703, "r2SCAN+rVV10": 3.01}, {"member": "(1 1 1)", "r2SCAN": 2.89, "PBEsol": 3.09, "RPBE": 2.08, "r2SCAN+rVV10": 3.51}], "agreement": {"margin": 0.03, "all methods": {"on_each_member's_sign": {"agree": 3, "disagree": 0}, "on_each_pair's_order": {"agree": 3, "disagree": 0}}, "PBEsol against r2SCAN": {"on_each_member's_sign": {"agree": 3, "disagree": 0}, "on_each_pair's_order": {"agree": 3, "disagree": 0}, "mean_difference": 0.19, "mean_absolute_difference_as_percent_of_the_mean_size": 6.4, "mean_absolute_difference_in_changes_between_members_as_percent_of_their_mean_size": 6.1}, "RPBE against r2SCAN": {"on_each_member's_sign": {"agree": 3, "disagree": 0}, "on_each_pair's_order": {"agree": 3, "disagree": 0}, "mean_difference": -0.812, "mean_absolute_difference_as_percent_of_the_mean_size": 27.5, "mean_absolute_difference_in_changes_between_members_as_percent_of_their_mean_size": 16.9}, "r2SCAN+rVV10 against r2SCAN": {"on_each_member's_sign": {"agree": 3, "disagree": 0}, "on_each_pair's_order": {"agree": 3, "disagree": 0}, "mean_difference": 0.613, "mean_absolute_difference_as_percent_of_the_mean_size": 20.7, "mean_absolute_difference_in_changes_between_members_as_percent_of_their_mean_size": 3.5}}}, {"quantity": "the rigid work of separation, in J/m²", "methods_and_checks": ["The work of separation is the energy to part the crystal at a cut, per unit area, and so is the sum of the two new faces' energies. The rigid one moves the two sides apart with no atom relaxed, and the traction is its slope with the opening. r²SCAN relaxed a member in VASP 6.6.1 (a patched build), and any other functional is a single point on its structures, strained to its own lattice but for HSE06 and r²SCAN+rVV10. The main method missed its check against published measurements, most of them taken from abstracts or at second hand: Griffith's toughness was off by 64% (1.3 MPa√m) at the median of 12 measured planes of metallic crystals, and too low in 9, as plastic flow adds to the real one, and the order was right in 60% of the pairs whose measurements differ by over 30%. The plane of lowest toughness was one that is seen to cleave most readily in 36 of 47 crystals."], "members": [{"member": "(1 0 0)", "note": "From either of two starts, a single point for PBEsol's value kept under half the moments of the state that it repeats, so it may be another magnetic state's. From either of two starts, a single point for RPBE's value kept under half the moments of the state that it repeats, so it may be another magnetic state's. r²SCAN gave the host's atoms at the faces moments of up to 0.42 μB, though the crystal isn't a magnet. It tends to overstate metals' magnetism.", "r2SCAN": 4.34, "PBEsol": 4.47, "RPBE": 3.3, "r2SCAN+rVV10": 4.93}, {"member": "(1 1 0)", "r2SCAN": 2.7, "PBEsol": 2.85, "RPBE": 1.959, "r2SCAN+rVV10": 3.28}, {"member": "(1 1 1)", "r2SCAN": 3.67, "PBEsol": 3.84, "RPBE": 2.74, "r2SCAN+rVV10": 4.27}], "agreement": {"margin": 0.03, "all methods": {"on_each_member's_sign": {"agree": 3, "disagree": 0}, "on_each_pair's_order": {"agree": 3, "disagree": 0}}, "PBEsol against r2SCAN": {"on_each_member's_sign": {"agree": 3, "disagree": 0}, "on_each_pair's_order": {"agree": 3, "disagree": 0}, "mean_difference": 0.15, "mean_absolute_difference_as_percent_of_the_mean_size": 4.2, "mean_absolute_difference_in_changes_between_members_as_percent_of_their_mean_size": 2.4}, "RPBE against r2SCAN": {"on_each_member's_sign": {"agree": 3, "disagree": 0}, "on_each_pair's_order": {"agree": 3, "disagree": 0}, "mean_difference": -0.904, "mean_absolute_difference_as_percent_of_the_mean_size": 25.3, "mean_absolute_difference_in_changes_between_members_as_percent_of_their_mean_size": 18.2}, "r2SCAN+rVV10 against r2SCAN": {"on_each_member's_sign": {"agree": 3, "disagree": 0}, "on_each_pair's_order": {"agree": 3, "disagree": 0}, "mean_difference": 0.59, "mean_absolute_difference_as_percent_of_the_mean_size": 16.5, "mean_absolute_difference_in_changes_between_members_as_percent_of_their_mean_size": 1.2}}}, {"quantity": "the peak of the rigid traction, in GPa", "methods_and_checks": ["The work of separation is the energy to part the crystal at a cut, per unit area, and so is the sum of the two new faces' energies. The rigid one moves the two sides apart with no atom relaxed, and the traction is its slope with the opening. r²SCAN relaxed a member in VASP 6.6.1 (a patched build), and any other functional is a single point on its structures, strained to its own lattice but for HSE06 and r²SCAN+rVV10. The main method missed its check against published measurements, most of them taken from abstracts or at second hand: Griffith's toughness was off by 64% (1.3 MPa√m) at the median of 12 measured planes of metallic crystals, and too low in 9, as plastic flow adds to the real one, and the order was right in 60% of the pairs whose measurements differ by over 30%. The plane of lowest toughness was one that is seen to cleave most readily in 36 of 47 crystals."], "members": [{"member": "(1 0 0)", "note": "From either of two starts, a single point for PBEsol's value kept under half the moments of the state that it repeats, so it may be another magnetic state's. From either of two starts, a single point for RPBE's value kept under half the moments of the state that it repeats, so it may be another magnetic state's. r²SCAN gave the host's atoms at the faces moments of up to 0.42 μB, though the crystal isn't a magnet. It tends to overstate metals' magnetism.", "r2SCAN": 24.1, "PBEsol": 24.3, "RPBE": 18.9, "r2SCAN+rVV10": 25.7}, {"member": "(1 1 0)", "r2SCAN": 20.6, "PBEsol": 20.7, "RPBE": 15.8, "r2SCAN+rVV10": 22.2}, {"member": "(1 1 1)", "r2SCAN": 21.1, "PBEsol": 21.5, "RPBE": 16.3, "r2SCAN+rVV10": 22.7}], "agreement": {"margin": 0.3, "all methods": {"on_each_member's_sign": {"agree": 3, "disagree": 0}, "on_each_pair's_order": {"agree": 3, "disagree": 0}}, "PBEsol against r2SCAN": {"on_each_member's_sign": {"agree": 3, "disagree": 0}, "on_each_pair's_order": {"agree": 3, "disagree": 0}, "mean_difference": 0.233, "mean_absolute_difference_as_percent_of_the_mean_size": 1.1, "mean_absolute_difference_in_changes_between_members_as_percent_of_their_mean_size": 8.6}, "RPBE against r2SCAN": {"on_each_member's_sign": {"agree": 3, "disagree": 0}, "on_each_pair's_order": {"agree": 3, "disagree": 0}, "mean_difference": -4.93, "mean_absolute_difference_as_percent_of_the_mean_size": 22.5, "mean_absolute_difference_in_changes_between_members_as_percent_of_their_mean_size": 11.4}, "r2SCAN+rVV10 against r2SCAN": {"on_each_member's_sign": {"agree": 3, "disagree": 0}, "on_each_pair's_order": {"agree": 3, "disagree": 0}, "mean_difference": 1.6, "mean_absolute_difference_as_percent_of_the_mean_size": 7.3, "mean_absolute_difference_in_changes_between_members_as_percent_of_their_mean_size": 0.0}}}, {"quantity": "Griffith's toughness at its least, in MPa√m", "methods_and_checks": ["The work of separation is the energy to part the crystal at a cut, per unit area, and so is the sum of the two new faces' energies. The rigid one moves the two sides apart with no atom relaxed, and the traction is its slope with the opening. r²SCAN relaxed a member in VASP 6.6.1 (a patched build), and any other functional is a single point on its structures, strained to its own lattice but for HSE06 and r²SCAN+rVV10. The main method missed its check against published measurements, most of them taken from abstracts or at second hand: Griffith's toughness was off by 64% (1.3 MPa√m) at the median of 12 measured planes of metallic crystals, and too low in 9, as plastic flow adds to the real one, and the order was right in 60% of the pairs whose measurements differ by over 30%. The plane of lowest toughness was one that is seen to cleave most readily in 36 of 47 crystals."], "members": [{"member": "(1 0 0)", "note": "From either of two starts, a single point for PBEsol's value kept under half the moments of the state that it repeats, so it may be another magnetic state's. From either of two starts, a single point for RPBE's value kept under half the moments of the state that it repeats, so it may be another magnetic state's. r²SCAN gave the host's atoms at the faces moments of up to 0.42 μB, though the crystal isn't a magnet. It tends to overstate metals' magnetism.", "r2SCAN": 0.68}, {"member": "(1 1 0)", "r2SCAN": 0.56}, {"member": "(1 1 1)", "r2SCAN": 0.68}]}]}